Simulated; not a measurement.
{"material": "amorphous SiO₂/largely crystalline HfO₂ with an oxide layer of 75% Sc and 25% Ba", "family": "dipole layers between amorphous silica and largely crystalline hafnia", "design": {"dopant": "Ba", "codopant": "Sc", "share": 75}, "added_cations_1e14_per_cm2": {"Ba": 1.81, "Sc": 5.44}, "method": "Learned potentials made this structure. NEP89 quenched the two films, and PET-MAD relaxed them, and then, with every mass set to 25 u, melted the middle of the stack at 5000 K, held it at 3200 K for 4.5 ps, cooled it to 1400 K in 9 ps and then to 100 K, and relaxed it. r²SCAN at 500 eV (PAW, Γ point, dipole correction) then relaxed it for up to 12 steps, towards 0.12 eV/Å. Atoms tagged 0 stayed where the potentials put them, and those tagged 2 moved as one body. The undoped stacks' and crystalline oxides' values were calculated beforehand in the DFT code, with the same PAW files. A threshold shift is the vacuum step of a blank, which is the same stack with a layer of HfO₂, less this stack's.", "check_against_measurements": "This method missed its check: for six elements, differences between mean shifts were 0.32 V off, where 0.25 was allowed and predicting no change gives 0.44. That supports a large change's direction, and not its size. The other quantities are unchecked. No measured shift was compared for Ba. Measured with Sc alone, in other stacks: −0.05 V for a whole film of its oxide, with fixed charge taken out (Adachi et al., ECS Transactions 11(4), 157, 2007).", "limits": "There is no silicon channel, gate metal or fixed charge, and the layer was put at the interface by hand. The potentials have no explicit long-range electrostatics. PET-MAD's energies favour large dipoles more than r²SCAN's do, so it probably exaggerates differences between layers. The slab's free faces can set its gap. The melt's height is fixed by an assumed volume for each oxide, which the added thickness mostly repeats.", "note": "This is one small glass. Its step scatters from glass to glass by 0.6 to 1.2 V, depending on the layer, so only the mean of many is a prediction. A state's shares are as the DFT code divides it among the atoms, and another division would give other shares.", "zero_of_the_shifts": "The blank only adds HfO₂ to HfO₂, which should shift nothing, yet its vacuum step lies 0.26 ± 0.05 V from that of the stack with no layer, for an unknown cause. So the zero of these shifts is unsure by about that much, and those from the blank were mostly more negative than the measured ones.", "threshold_shift_of_all_cells_V": {"mean": -0.555, "standard_error": 0.081, "cells": 128, "mean_from_the_stack_with_no_layer": -0.291}, "r2SCAN": {"vacuum_step_hafnia_less_silica_eV": -1.807, "slab_gap_eV": 3.775, "highest_filled_state_shares": {"O": 0.94, "Si": 0.04, "Hf": 0.0, "Sc": 0.0, "Ba": 0.01}, "lowest_empty_state_shares": {"O": 0.39, "Si": 0.0, "Hf": 0.6, "Sc": 0.01, "Ba": 0.0}, "threshold_shift_V": 0.636, "largest_force_left_eV_per_angstrom": 0.092, "dopants": {"Ba": {"effective_coordination_number": 4.89, "oxygen_bond_angstrom": 2.705, "share_of_its_oxygens_on_Si": 0.7, "share_of_its_oxygens_on_Hf": 0.5}, "Sc": {"effective_coordination_number": 5.19, "oxygen_bond_angstrom": 2.076, "share_of_its_oxygens_on_Si": 0.24, "share_of_its_oxygens_on_Hf": 0.76}}, "Si_O_Si_bridges": 42, "oxygens_on_one_Si": 12, "O_O_bonds": 0}, "structure_from_the_learned_potentials": {"cell_angstrom": [10.5, 10.5, 29.0], "elements": "O O O O O Si Si O O O O O O O Si O O Si O O O Si Si Si Si O O Si O O O Si O Si O O O O O O O Si O O O Si O Si O O Si Si O O Si O Si O O Si Si O O O Si O Si O O Si O Si Hf Hf Hf Hf Hf O O O O Hf O O Hf O Hf Hf Hf O O O O Hf O Hf O O O O O O O O O O O O O O O Hf Hf O Hf O Hf O O O Hf O Hf O O O O Hf O Hf O Hf Hf Hf O O O O O O O O O Hf O Sc O O O O O O Sc Sc Ba O Sc O O Sc O Sc Ba", "tags": "1110111100111110000111101000101100000110110110000100000100101100011000012121212121222121221112221112222122112112122122121111221111112122122122111111111111111111111", "positions_angstrom": [[2.49, 10.307, 10.347], [2.314, 7.815, 10.612], [2.308, 4.768, 10.06], [6.349, 4.383, 5.804], [6.951, 9.18, 9.024], [3.338, 7.75, 11.894], [2.326, 4.954, 11.7], [4.813, 7.986, 11.286], [3.03, 7.819, 6.156], [0.044, 4.913, 8.535], [0.09, 0.486, 9.667], [9.721, 2.909, 16.247], [7.934, 0.614, 10.632], [6.572, 6.146, 12.287], [0.14, 0.051, 13.716], [4.617, 9.996, 6.325], [5.6, 1.878, 5.81], [1.66, 4.864, 8.591], [2.139, 3.711, 7.559], [3.272, 6.187, 12.325], [7.285, 8.57, 11.541], [7.936, 2.29, 10.764], [2.472, 8.946, 9.461], [7.954, 4.515, 6.068], [6.266, 7.285, 11.23], [3.749, 8.804, 8.505], [10.024, 2.492, 7.49], [2.183, 3.877, 5.938], [6.598, 2.797, 9.988], [4.959, 3.397, 7.884], [8.094, 9.358, 16.244], [1.172, 0.649, 10.829], [3.728, 3.622, 5.508], [8.817, 10.15, 6.204], [9.662, 0.844, 5.473], [1.021, 2.878, 5.342], [1.15, 9.013, 8.503], [1.77, 2.086, 11.199], [6.524, 6.755, 9.663], [2.187, 6.271, 7.996], [0.892, 5.075, 12.294], [3.37, 2.265, 11.568], [5.723, 0.973, 8.283], [9.3, 8.786, 10.084], [0.435, 0.05, 12.142], [6.803, 7.678, 8.355], [1.872, 5.429, 5.529], [10.202, 9.527, 8.987], [5.679, 7.827, 7.186], [10.458, 9.012, 14.163], [5.149, 3.364, 6.256], [10.038, 2.383, 5.862], [9.385, 9.998, 7.706], [8.171, 4.303, 7.684], [5.798, 0.552, 6.701], [4.138, 2.185, 10.139], [9.48, 3.697, 8.432], [8.848, 3.365, 5.322], [9.46, 0.975, 14.349], [4.233, 8.568, 6.991], [7.817, 9.534, 10.348], [9.116, 3.054, 9.88], [7.244, 10.468, 6.321], [8.555, 5.945, 5.552], [9.135, 7.288, 6.271], [3.384, 3.77, 12.212], [5.344, 2.346, 9.085], [8.223, 7.359, 7.63], [0.26, 7.228, 6.449], [1.817, 6.752, 6.484], [8.934, 8.699, 5.47], [7.345, 8.043, 15.596], [0.98, 1.309, 23.242], [5.05, 5.012, 19.566], [3.574, 3.059, 22.157], [10.4, 8.26, 19.584], [8.822, 6.559, 22.133], [4.144, 3.066, 20.0], [2.458, 4.808, 21.861], [3.827, 6.584, 20.061], [7.703, 4.81, 21.849], [2.605, 3.058, 18.482], [4.945, 3.063, 23.63], [7.387, 10.053, 23.667], [6.239, 1.307, 23.253], [9.072, 10.068, 19.973], [3.575, 6.561, 22.154], [7.936, 2.974, 17.535], [8.82, 10.059, 22.132], [2.131, 3.056, 23.678], [1.241, 3.092, 19.924], [9.068, 6.421, 20.043], [5.982, 8.386, 14.793], [6.239, 4.809, 23.25], [10.189, 3.058, 23.608], [0.984, 4.806, 23.244], [6.777, 6.932, 16.7], [6.659, 1.548, 18.333], [0.753, 9.681, 16.852], [4.984, 1.315, 21.671], [4.985, 8.309, 21.67], [7.388, 6.559, 23.664], [2.13, 6.559, 23.67], [3.719, 10.097, 19.943], [7.704, 8.308, 21.846], [10.231, 1.312, 21.652], [6.252, 6.789, 19.543], [9.166, 3.03, 19.816], [10.232, 8.313, 21.654], [1.249, 4.441, 17.684], [3.739, 1.354, 18.075], [6.241, 8.306, 23.248], [7.771, 6.334, 18.353], [7.387, 3.06, 23.666], [0.983, 8.31, 23.241], [6.735, 4.453, 18.527], [3.572, 10.062, 22.153], [4.943, 10.062, 23.625], [8.594, 7.247, 14.944], [2.129, 10.059, 23.674], [2.478, 10.192, 17.941], [3.271, 8.264, 18.063], [5.144, 1.122, 19.573], [9.132, 7.988, 18.036], [10.19, 6.56, 23.608], [4.944, 6.56, 23.63], [9.112, 1.073, 17.859], [4.912, 8.394, 19.538], [3.704, 6.586, 16.003], [4.583, 8.314, 16.263], [9.41, 4.621, 14.337], [10.491, 4.759, 19.466], [8.821, 3.06, 22.134], [10.355, 1.272, 19.514], [2.456, 1.311, 21.858], [10.232, 4.807, 21.656], [1.023, 6.612, 19.234], [2.459, 8.312, 21.86], [4.982, 4.814, 21.671], [1.078, 9.938, 19.467], [10.188, 10.065, 23.607], [7.703, 1.308, 21.855], [6.3, 9.978, 19.929], [10.085, 8.293, 15.995], [1.254, 1.536, 17.853], [10.295, 4.852, 16.032], [3.057, 8.755, 13.104], [5.731, 9.056, 17.76], [3.482, 9.947, 15.975], [8.013, 2.715, 12.304], [3.751, 4.728, 18.07], [7.156, 3.132, 15.753], [2.404, 6.298, 17.56], [3.186, 10.472, 14.008], [9.36, 6.429, 12.487], [1.403, 0.718, 14.544], [10.492, 1.112, 16.253], [0.728, 6.693, 16.271], [3.884, 1.266, 12.71], [8.555, 2.875, 14.264], [9.152, 4.906, 17.792], [7.607, 10.118, 18.304], [5.168, 5.176, 14.124]]}, "structure_after_r2SCAN": {"cell_angstrom": [10.5, 10.5, 29.0], "elements": "O O O O O Si Si O O O O O O O Si O O Si O O O Si Si Si Si O O Si O O O Si O Si O O O O O O O Si O O O Si O Si O O Si Si O O Si O Si O O Si Si O O O Si O Si O O Si O Si Hf Hf Hf Hf Hf O O O O Hf O O Hf O Hf Hf Hf O O O O Hf O Hf O O O O O O O O O O O O O O O Hf Hf O Hf O Hf O O O Hf O Hf O O O O Hf O Hf O Hf Hf Hf O O O O O O O O O Hf O Sc O O O O O O Sc Sc Ba O Sc O O Sc O Sc Ba", "tags": "1110111100111110000111101000101100000110110110000100000100101100011000012121212121222121221112221112222122112112122122121111221111112122122122111111111111111111111", "positions_angstrom": [[2.551, 10.321, 10.264], [2.291, 7.814, 10.612], [2.233, 4.725, 10.086], [6.349, 4.383, 5.804], [6.935, 9.167, 9.025], [3.347, 7.621, 11.852], [2.346, 4.81, 11.735], [4.793, 7.899, 11.208], [3.03, 7.819, 6.156], [0.044, 4.913, 8.535], [0.1, 0.515, 9.614], [9.544, 2.368, 15.975], [7.935, 0.565, 10.596], [6.504, 5.984, 12.156], [0.094, -0.317, 13.49], [4.617, 9.996, 6.325], [5.6, 1.878, 5.81], [1.66, 4.864, 8.591], [2.139, 3.711, 7.559], [3.264, 6.069, 12.261], [7.254, 8.5, 11.523], [7.909, 2.219, 10.673], [2.475, 8.926, 9.449], [7.954, 4.515, 6.068], [6.25, 7.209, 11.194], [3.749, 8.804, 8.505], [10.024, 2.492, 7.49], [2.183, 3.877, 5.938], [6.601, 2.788, 9.918], [4.959, 3.397, 7.884], [7.93, 8.821, 15.902], [1.214, 0.608, 10.747], [3.728, 3.622, 5.508], [8.817, 10.15, 6.204], [9.662, 0.844, 5.473], [1.021, 2.878, 5.342], [1.15, 9.013, 8.503], [1.775, 2.026, 11.221], [6.545, 6.708, 9.623], [2.187, 6.271, 7.996], [0.975, 4.756, 12.474], [3.39, 2.162, 11.54], [5.723, 0.973, 8.283], [9.299, 8.777, 10.071], [0.545, -0.188, 11.975], [6.803, 7.678, 8.355], [1.872, 5.429, 5.529], [10.202, 9.527, 8.987], [5.679, 7.827, 7.186], [10.554, 8.639, 13.9], [5.149, 3.364, 6.256], [10.038, 2.383, 5.862], [9.385, 9.998, 7.706], [8.171, 4.303, 7.684], [5.798, 0.552, 6.701], [4.133, 2.127, 10.106], [9.48, 3.697, 8.432], [8.848, 3.365, 5.322], [9.296, 0.477, 14.046], [4.233, 8.568, 6.991], [7.809, 9.47, 10.352], [9.118, 3.066, 9.891], [7.244, 10.468, 6.321], [8.555, 5.945, 5.552], [9.135, 7.288, 6.271], [3.474, 3.663, 12.164], [5.327, 2.333, 9.058], [8.223, 7.359, 7.63], [0.26, 7.228, 6.449], [1.817, 6.752, 6.484], [8.934, 8.699, 5.47], [7.234, 7.515, 15.169], [0.818, 0.729, 22.87], [4.905, 4.441, 19.197], [3.412, 2.479, 21.785], [10.232, 7.701, 19.21], [8.66, 5.979, 21.761], [3.979, 2.504, 19.654], [2.296, 4.228, 21.489], [3.652, 6.005, 19.672], [7.541, 4.23, 21.477], [2.448, 2.514, 18.159], [4.783, 2.483, 23.258], [7.225, 9.473, 23.295], [6.077, 0.727, 22.881], [8.885, 9.481, 19.618], [3.413, 5.981, 21.782], [7.788, 2.416, 17.291], [8.658, 9.479, 21.76], [1.969, 2.476, 23.306], [1.084, 2.56, 19.599], [8.912, 5.868, 19.682], [5.811, 7.828, 14.468], [6.078, 4.229, 22.878], [10.027, 2.478, 23.236], [0.822, 4.226, 22.871], [6.883, 6.229, 16.171], [6.498, 0.968, 18.004], [0.548, 9.133, 16.597], [4.822, 0.735, 21.299], [4.823, 7.729, 21.298], [7.226, 5.979, 23.292], [1.968, 5.979, 23.298], [3.551, 9.519, 19.567], [7.542, 7.728, 21.474], [10.069, 0.732, 21.28], [6.078, 6.219, 19.125], [8.989, 2.462, 19.452], [10.07, 7.733, 21.282], [1.123, 3.892, 17.344], [3.571, 0.821, 17.752], [6.079, 7.726, 22.876], [7.636, 5.783, 17.964], [7.226, 2.48, 23.294], [0.821, 7.73, 22.869], [6.607, 3.89, 18.219], [3.411, 9.482, 21.781], [4.782, 9.482, 23.253], [8.509, 6.946, 14.35], [1.967, 9.479, 23.302], [2.292, 9.661, 17.651], [3.066, 7.729, 17.673], [4.978, 0.554, 19.209], [8.958, 7.442, 17.672], [10.028, 5.98, 23.236], [4.782, 5.98, 23.258], [8.933, 0.497, 17.551], [4.729, 7.792, 19.116], [3.573, 6.07, 15.661], [4.316, 7.868, 15.8], [9.113, 4.19, 14.196], [10.348, 4.225, 19.121], [8.659, 2.48, 21.762], [10.184, 0.692, 19.179], [2.294, 0.731, 21.486], [10.07, 4.227, 21.284], [0.864, 6.059, 18.884], [2.297, 7.732, 21.488], [4.82, 4.234, 21.298], [0.9, 9.392, 19.188], [10.026, 9.485, 23.235], [7.541, 0.728, 21.483], [6.101, 9.364, 19.481], [9.966, 7.762, 15.582], [1.076, 0.992, 17.562], [10.221, 4.305, 15.738], [3.124, 8.546, 13.143], [5.58, 8.315, 17.305], [3.316, 9.594, 15.755], [7.912, 2.671, 12.199], [3.626, 4.154, 17.695], [6.95, 2.595, 15.536], [2.282, 5.756, 17.207], [3.091, 10.327, 13.891], [9.159, 5.548, 12.068], [1.257, 0.445, 14.403], [10.3, 0.56, 15.996], [0.58, 6.168, 15.949], [3.895, 1.152, 12.675], [8.375, 2.384, 14.133], [9.035, 4.364, 17.476], [7.455, 9.507, 17.918], [5.306, 4.754, 13.996]]}, "run_times": ["melt and quench of 2 cells with the learned potential PET-MAD, 64 runs (163 atoms): 2,089 to 5,390 s each on 4 vCPUs (AMD EPYC, Intel Xeon).", "r²SCAN relaxation, 128 runs (163 atoms): 116 to 1,160 s each on 16 vCPUs (AMD EPYC, Intel Xeon).", "HSE06 single point, 4 runs (163 atoms): 442 to 1,558 s each on 16 vCPUs (AMD EPYC, Intel Xeon)."]}